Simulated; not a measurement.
{"formula": "TlCuPuSe3", "space_group": "Cmcm", "property": "relaxed structure and formation energy", "method": {"name": "r²SCAN+rVV10", "program": "dft", "known_error": "On compounds of Pa to Cm in our tests, with or without rVV10, it missed over 50 measured formation enthalpies by 0.07 to 0.08 eV per atom and 147 volumes by 2.2% on average."}, "notes": ["A learned potential took the relaxation's first steps, and DFT finished it. No distortion of lower symmetry was looked for, except any that an order of spins or orbitals brings, so the crystal may be unstable against one.", "The values with spin–orbit coupling rest on a further run, with no atom moved and the spins started along c. All the others leave it out. With Pa to Cm we haven't tested the coupling's effect on the formation energy against measurement, and it can differ much between functionals and between programs.", "The hull is built from a list of measured and predicted phases of these elements, in the same method. Most of those were relaxed by a learned potential and then loosely by DFT, which in a few left the potential's cell as it was.", "In our tests the cohesive energies of 22 transition metals missed by 0.4 eV per atom on average, and a compound carries its elements' errors in proportion.", "In our tests the cohesive energies of Th to Cm missed by up to 1 eV per atom.", "Without spin–orbit coupling, which lowers free atoms of Tl, Pb, Bi and Po, the cohesive energy is too high.", "The density takes Pu's mass number as 244.", "A label such as Se1 counts that element's sites, in the structure's order.", "The formation energy is relative to hcp Tl, fcc Cu, distorted δ-Pu (not its usual form, antiferromagnetic in r²SCAN+rVV10, unlike the real metal) and trigonal Se.", "Our list of phases has no other structure of this formula, so none was compared.", "A partly filled 5f shell has several states in r²SCAN, and a calculation can end in one that is up to 0.1 eV per atom above the lowest, with another gap and another ranking of the magnetic orders.", "The moments on plutonium are the spins alone, without the orbital moment, which opposes the spin and is usually as large or larger. The real moments on plutonium, and their order, may be quite different, or they may vanish. With five 5f electrons plutonium's real moment is about 1 μB at most, and with six it is zero, so a larger spin here doesn't mean a larger real moment.", "Plutonium has no stable isotope, so this crystal is radioactive.", "Its two gaps alone don't show whether spin–orbit coupling has inverted the bands.", "r²SCAN+rVV10 can choose the wrong magnetic order, or give one to a crystal that really has none."], "caution": "Some of these results are doubtful; see the notes after them.", "values": {"formation_energy_eV_per_atom": -1.041, "energy_above_hull_meV_per_atom": 0, "cohesive_energy_eV_per_atom": 4.09, "band_gap_eV": 0.23, "gap_is_direct": false, "least_direct_gap_eV": 0.35, "density_g_per_cm3": 8.09, "volume_Å3_per_atom": 25.63, "magnetic_order": "ferromagnetic", "kind_of_order_is_decided_in_this_method": false, "net_moment_μB_per_formula_unit": 4.0, "formation_energy_with_spin_orbit_eV_per_atom": -1.023, "band_gap_with_spin_orbit_eV": 0.15, "dimensions_of_bonding": 3, "is_polar": false, "nearest_neighbours_Å": {"Cu–Se": 2.41, "Pu–Se": 2.81, "Tl–Se": 3.31}, "neighbours": {"Tl": "8 Se (2 at 3.31, 4 at 3.35 and 2 at 3.70 Å) and 2 Cu at 3.66 Å", "Cu": "4 Se (2 at 2.41 and 2 at 2.50 Å), 4 Pu at 3.40 Å and 2 Tl at 3.66 Å [CuSe₄ tetrahedron]", "Pu": "6 Se (2 at 2.81 and 4 at 2.83 Å) [PuSe₆ octahedron]", "Se1": "2 Cu at 2.50 Å (110° apart), 2 Pu at 2.81 Å and 2 Tl at 3.31 Å", "Se2": "1 Cu at 2.41 Å, 2 Pu at 2.83 Å and 3 Tl (2 at 3.35 and 1 at 3.70 Å)"}, "lowest_mixture_of_other_formulas": [{"formula": "TlCu2Se2", "space_group": "I4/mmm", "share_of_atoms": 0.417, "formation_energy_eV_per_atom": -0.312, "structure_is_from": "the Materials Project"}, {"formula": "TlPuSe2", "space_group": "R-3m", "share_of_atoms": 0.333, "formation_energy_eV_per_atom": -1.394, "structure_is_from": "Alexandria"}, {"formula": "PuSe2", "space_group": "P2_1/c", "share_of_atoms": 0.25, "formation_energy_eV_per_atom": -1.658, "structure_is_by_analogy": true}], "energy_above_that_mixture_meV_per_atom": -32}, "structure": {"cell": {"a": 4.097, "b": 14.112, "c": 10.64}, "sites": [["Tl", "4c", 0, 0.2515, 0.25], ["Cu", "4c", 0, 0.5364, 0.25], ["Pu", "4a", 0, 0, 0], ["Se", "4c", 0, 0.9353, 0.25], ["Se", "8f", 0, 0.3699, 0.5603]], "relaxed_in": "r²SCAN+rVV10", "before_relaxation": {"source": "a calculated one from the Alexandria database", "space_group": "Cmcm", "cell": {"a": 4.106, "b": 14.7, "c": 10.638}, "sites": [["Tl", "4c", 0, 0.248, 0.25], ["Cu", "4c", 0, 0.5326, 0.25], ["Pu", "4a", 0, 0, 0], ["Se", "4c", 0, 0.9346, 0.25], ["Se", "8f", 0, 0.3743, 0.5612]]}}, "notes_on_the_results": {"notes": ["Through its 8 Se, Tl shares faces with 2 Tl, edges with 4 Tl, 3 Cu and 6 Pu, and corners with 4 Cu and 4 Pu. Through its 4 Se, Cu shares edges with 3 Tl and 4 Pu, and corners with 4 Tl and 2 Cu (Cu–Se–Cu 110°). Through its 6 Se, Pu shares edges with 6 Tl, 4 Cu and 2 Pu, and corners with 4 Tl and 2 Pu (Pu–Se–Pu 142°).", "The relaxed crystal is itself among the listed phases, one built by analogy with a form of TlCuThSe₃.", "The magnetic order is undecided, since the lowest states are too close to rank with confidence.", "The band gap is indirect, from Γ to a point near k = (0.45, 1, 0). Both edges of the gap belong to the majority spin. The least direct gap within one spin lies at a point near k = (0.24, 1, 0). r²SCAN puts the filled 5f levels of plutonium too high and the empty ones too low, so the real gap may be much wider than r²SCAN's. Here k is in the reciprocal axes of the conventional cell."]}, "run_times": {"relaxation_and_ground_state": ["The learned potential PET-OMat, first guess at the structure, which DFT may not use (12 atoms): 10 s on 4 vCPUs (AMD EPYC).", "r²SCAN+rVV10 single point, 4 runs (12 atoms, spin-polarised): from 2.6 min (81 k-points, light settings) to 2.9 min (48 k-points) on 4 vCPUs (Intel Xeon), summing to 11 min.", "r²SCAN+rVV10 single point, 9 runs (spin-polarised): from 66 s (12 atoms, 192 k-points) to 8.3 min (24 atoms, 40 k-points, light settings) on 16 vCPUs (Intel Xeon), summing to 27 min.", "r²SCAN+rVV10 relaxation, 3 runs (spin-polarised): from 2.3 min (12 atoms, 144 k-points, 2 steps) to 5.8 min (12 atoms, 81 k-points, 10 steps) on 16 vCPUs (Intel Xeon), summing to 13 min.", "r²SCAN+rVV10 single point with band energies, 3 runs (12 atoms, spin-polarised): from 47 s (144 k-points, bands at 101 k-points) to 82 s (144 k-points, bands at 18 k-points) on 16 vCPUs, summing to 3.4 min.", "r²SCAN+rVV10+SOC single point with band energies, 2 runs (12 atoms, 48 k-points): 8.2 min (bands at 18 k-points) and 9.0 min (with a search for the band edges over many further k-points) on 16 vCPUs.", "Together these used 17 vCPU-hours."]}}